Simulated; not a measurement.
{"title": "Selective deposition: binding and first reactions of PhNMe₂ [N,N-dimethylaniline] on methylated amorphous SiO₂ (a model of SiOCH), with 2.8 Si–CH₃ and 1.4 OH per nm²", "series": [{"series": "Selective deposition: PhNMe₂ [N,N-dimethylaniline] on each surface", "what_changes": "the surface"}, {"series": "Selective deposition: each inhibitor on methylated amorphous SiO₂ (a model of SiOCH), with 2.8 Si–CH₃ and 1.4 OH per nm²", "what_changes": "the inhibitor"}], "method": {"slab": "The slab was cut from a glass that the learned potential PET-MAD-S 1.6 quenched from the melt, and that r²SCAN+rVV10 relaxed to zero stress. Its lower part is held, and the cut bonds there are capped with H or OH. That potential chose which silanols to condense, and CH₃ then took the place of four of the six OH that were left. One OH lies in the open, and the other is sheltered, on a Si that also bears a CH₃. r²SCAN+rVV10 relaxed that, and found none of a learned potential's annealed forms lower. For this record DFT relaxed all but the 34 held atoms of the slab's 109 (Si₂₉C₄H₂₀O₅₆), in a periodic cell of 12.05 by 12.04 Å at 91° (1.45 nm²) that is 32.5 Å high.", "dft": "Plane-wave PAW DFT, with a cutoff of 540 eV (around which the plane waves fade out), the Γ point alone, Gaussian smearing of 0.01 eV and a dipole correction. Each gas is one molecule in a box, at the same cutoff. Structures were converged on r²SCAN+rVV10's own forces, to 0.03 eV/Å unless a doubt says otherwise, by our optimiser, in which a learned potential only chooses the next point. Each energy is then a single point with a search for lower electronic states, magnetic ones included. The values in HSE06-D3(BJ), optB88-vdW, rev-vdW-DF2 and ωB97M-V are such single points on r²SCAN+rVV10's structures, and not those methods' own minima or saddles.", "search_for_poses": "Poses of the whole molecule were proposed by the learned potential PET-MAD-S 1.6.0 and another learned potential, from 240 starts and by brief heating. DFT relaxed 6 of the lowest. The bound state is the lowest that stayed whole, of those and of the reactions' own starts, and a lower one may exist.", "search_for_reactions": "None of the sorts of reaction that we search suits this molecule and face, so only its binding was calculated. That doesn't show that it can't react.", "states": "All of these are r²SCAN+rVV10's, unless a key names another method. An atom's number is its place in the cell, and a bonded neighbour is any atom within about 1.3 times the sum of the covalent radii, which at a saddle can be a mere contact. An imaginary wavenumber is from DFT's curvature along a direction that the optimiser's model gave, so its size is a lower limit. A slab's gap and edges are those of the whole thin slab at its k-points, surface states and underside included, so they aren't the material's own. Where a molecule has no bound empty level, its LUMO is a state of its box. The dipole is the whole cell's, and is positive where its positive end is on top. Positions are those of the molecule and the atoms that hold it, with the vacuum along +z."}, "known_errors": ["This method's transition states missed our check against measurements: r²SCAN+rVV10 put 18 of 19, mostly of small molecules on silicon and metals, lower against the gas than experiments do, and was off by 0.38 eV on average (76% of their mean size, or 3.7 decades in a rate at 250 °C), and rev-vdW-DF2 by 0.30 eV (59%). A second check judged r²SCAN+rVV10's mean errors by pass marks that we fixed beforehand. Its measurements are mostly of small molecules, and its desorptions mostly of weakly bound ones, near 200 K. The 55 free-energy barriers to desorption from metals were 22% off, mostly too high, which passes, but is no better than guessing one value for all (rev-vdW-DF2 was 30% off, mostly too low, and misses). Without Au and Ag r²SCAN+rVV10's error is 32%, which would miss. The 31 on bare oxides and graphite were 18% off, which passes (rev-vdW-DF2 was 29% off, and misses). The 20 prefactors of desorption were 1.5 decades off, mostly too high, which only just passes, but is no better than guessing one value for all. The 16 free-energy barriers to a first reaction on metals were 26% off, mostly too low, which misses (rev-vdW-DF2 was 26% off, mostly too low, and misses). The 14 free-energy barriers to a layer's decomposition on metals were 51% off, mostly too high, which misses, and is no better than guessing one value for all (rev-vdW-DF2 was 50% off, and misses). The worst was four times too high, in a perfect layer that left its fragments no free site, and 3 more layers gave no value. The 10 chances that a precursor reacts at a collision were 4.2 decades off, too high in 8, which misses, and is no better than guessing one value for all (rev-vdW-DF2 was 4.0 decades off, too high in 8, and misses). About half of those references are our estimates from the dose that saturates a face, whereas the calculation is for its best site. The 12 chances that H₂ or CH₄ reacts at a collision with a metal were 1.6 decades off, too high in 12, which passes (rev-vdW-DF2 was 1.0 decades off, too high in 10, and passes). The 43 full layers' densities were 27% off, which misses. On metals the outcome was right for 42 of 43 molecules that react on heating, and 18 of 27 that leave whole, which misses. Another 5 of its slowest cases hadn't ended. No rate was checked for a precursor of Mo, Ru or Hf, on a native oxide, or for any precursor on a layer.", "In r²SCAN+rVV10, 39 bound states moved by 0.02 eV on average (1% of the binding), and by 0.2 eV at most. The tops of 34 fastest reactions moved by 0.11 eV (11% of the barrier): four were lower by 0.1 to 0.5 eV, and three were higher, the worst by 0.8 and 1.2 eV. Once a slower reaction's top fell by 0.5 eV, which made it the fastest. Both searches share their potentials and their rules for sites, so they can miss the same path.", "Outside the rates, energies are electronic ones, extrapolated to no smearing, with no zero-point, thermal or entropy terms and no spin–orbit coupling. They hold for this slab and coverage, and the slab's size wasn't varied for this case.", "The face is one ideal slab, without steps, defects or impurities other than any that its description names, and it carries one such molecule in each cell.", "These are calculated steps on ideal slabs, and no forecast of whether or where a film grows, even where the methods agree. A rule that we built on such steps called 22 of 50 published cases of selective deposition rightly (44%), where always saying “no selectivity” gets 25.", "The SiOCH slab may not be in its lowest form. "], "doubts": ["This is one patch of 1.5 nm² of one glass, whose sites differ from each other and from other patches'. It has strained small rings, and hollows about 5 Å deep. Its methyls are all on top, where a real low-k film also has them inside, and often pores."], "binding": {"value": {"quantity": "adsorption energy, which is negative where it binds. With its sign turned it's the barrier to desorption, if none lies in the way of adsorption", "eV": {"r²SCAN+rVV10": -0.89, "HSE06-D3(BJ)": -0.98, "optB88-vdW": -1.11, "rev-vdW-DF2": -0.84, "ωB97M-V": -0.98}, "agreement": "The slab's 5 methods with dispersion agree on the sign, and span 0.27 eV, or 30% of r²SCAN+rVV10's value."}, "relaxed_poses_above_the_lowest_in_r²SCAN+rVV10_eV": "0.00, 0.08, 0.08, 0.08, 0.14, 0.14. These are the relaxations' own energies, before any search for a lower magnetic state.", "held_by": "1 hydrogen bond between its N and the face's H", "shortest_distances_Å": {"its N to the face's H": 1.85}, "states": {"the surface alone": {"bonded_neighbours_Å": {"H107": "O106 0.96"}, "bader_charges_e": {"H107": 0.61}, "gap_eV": {"r²SCAN+rVV10": 6.29, "HSE06-D3(BJ)": 7.33}, "band_edges_from_the_vacuum_eV": {"r²SCAN+rVV10": {"highest_filled": -7.73, "lowest_empty": -1.43}, "HSE06-D3(BJ)": {"highest_filled": -8.57, "lowest_empty": -1.24}}, "dipole_e_Å": -0.13}, "the free molecule": {"bonded_neighbours_Å": {"N111": "C113 1.38, C112 1.45, C110 1.45", "C112": "H123 1.09, H124 1.09, H122 1.10, N111 1.45"}, "bader_charges_e": {"N111": -1.19, "C112": 0.42}, "homo_lumo_gap_eV": {"r²SCAN+rVV10": 4.02, "HSE06-D3(BJ)": 4.66}}, "the bound molecule": {"bonded_neighbours_Å": {"H107": "O106 0.99", "N111": "C113 1.42, C112 1.46, C110 1.47", "C112": "H123 1.09, H124 1.09, H122 1.10, N111 1.46"}, "bader_charges_e": {"H107": 0.64, "N111": -1.11, "C112": 0.37, "sum over the atoms from the gas": 0.07}, "gap_eV": {"r²SCAN+rVV10": 4.25, "HSE06-D3(BJ)": 4.97}, "dipole_e_Å": 0.11}}, "vibrations": {"method": "r²SCAN+rVV10, harmonic, with imaginary wavenumbers written as negative", "moving_atoms": "C8H12N", "zero_point_energy_less_the_reactants_eV": 0.05, "wavenumbers_per_cm": [3202, 3184, 3176, 3167, 3161, 3155, 3145, 3126, 3088, 3083, 2973, 2964, 1633, 1614, 1527, 1510, 1497, 1488, 1483, 1475, 1462, 1434, 1373, 1348, 1321, 1209, 1204, 1183, 1178, 1170, 1112, 1108, 1061, 1052, 1016, 1003, 982, 960, 954, 910, 843, 785, 759, 743, 717, 630, 563, 529, 471, 423, 390, 352, 330, 271, 214, 160, 106, 88, 75, 65, 57, 39, 29]}, "positions_Å": "O106 11.12 0.93 15.91; H107 12.05 1.22 16.05; C110 14.41 0.31 16.66; N111 13.61 1.48 17.01; C112 12.96 1.29 18.30; C113 14.31 2.71 16.85; C114 14.45 3.64 17.89; C115 15.09 4.85 17.67; C116 15.61 5.17 16.43; C117 15.49 4.25 15.39; C118 14.85 3.04 15.59; H119 14.90 0.45 15.70; H120 13.76 -0.57 16.59; H121 15.18 0.11 17.41; H122 13.69 1.22 19.12; H123 12.39 0.37 18.26; H124 12.27 2.11 18.50; H125 14.05 3.42 18.87; H126 15.17 5.56 18.49; H127 16.08 6.13 16.26; H128 15.88 4.48 14.41; H129 14.74 2.35 14.76"}, "rates": {"about": "Rates are by transition-state theory, from each named method's energies on r²SCAN+rVV10's structures, with a value for each temperature. The spread is the range of the methods' logarithms. rev-vdW-DF2 and optB88-vdW are close kin, so their agreement shows little. Gases are ideal, with their translation, rigid rotation, symmetry number and spin. Calculated vibrations are r²SCAN+rVV10's harmonic ones, of the whole molecule and of the surface's light atoms that it engages. A small imaginary one counts as real, and any under 50 cm⁻¹ is raised to that. Every site is taken to cover 0.2 nm², to match the calculated one, to ignore its neighbours and to trap each molecule that strikes it while it's empty. Desorption follows from that by detailed balance. “At once” marks a constant over kT/h, about 10¹³ s⁻¹, where this theory fails and no spread is given. Tunnelling, other conformers and a weakly bound molecule's free gliding are left out, so the spread isn't the whole error. These are single steps on an ideal face, and not rates of growth.", "celsius": [150, 250, 350, 450], "gas_pressure_Pa": 10, "log10_collisions_with_a_site_per_second": [4.4, 4.3, 4.3, 4.3], "the_whole_molecule": {"vibrations": "calculated", "entropy_of_adsorption_J_per_mol_K_at_250_C_and_1_bar": -195, "desorption": {"log10_prefactor_per_second_at_250_C": 18.3, "arrhenius_activation_energy_eV_at_250_C": {"r²SCAN+rVV10": 0.79, "rev-vdW-DF2": 0.73, "optB88-vdW": 1.01, "HSE06-D3(BJ)": 0.88, "ωB97M-V": 0.88}, "log10_rate_constant_per_second": {"r²SCAN+rVV10": [8.9, 10.7, 11.9, 12.8], "rev-vdW-DF2": [9.5, 11.2, 12.3, 13.1], "optB88-vdW": [6.3, 8.6, 10.1, 11.2], "HSE06-D3(BJ)": [7.8, 9.8, 11.1, 12.1], "ωB97M-V": [7.8, 9.8, 11.2, 12.1], "spread": [3.2, 2.6, 2.2, 1.9]}}, "log10_share_of_sites_taken_if_it_did_not_react": {"r²SCAN+rVV10": [-4.5, -6.4, -7.6, -8.5], "rev-vdW-DF2": [-5.1, -6.9, -8.0, -8.9], "optB88-vdW": [-1.9, -4.3, -5.8, -7.0], "HSE06-D3(BJ)": [-3.4, -5.5, -6.9, -7.9], "ωB97M-V": [-3.5, -5.5, -6.9, -7.9], "spread": [3.2, 2.6, 2.2, 1.9]}}}, "run_times": ["placing of the adsorbate's starts, by geometry alone: 5 s on 4 vCPUs (Intel Xeon).", "relaxations with a learned potential, and not DFT, 2 runs (129 atoms): 2 to 56 s each on one shared H100.", "anneals by molecular dynamics, and relaxations with a learned potential, and not DFT (129 atoms): 31 s on one shared H100.", "search for poses with the learned potential PET-MAD-S 1.6.0 and D3 (129 atoms): 1,843 s on 16 vCPUs (AMD EPYC).", "r²SCAN+rVV10 relaxation, with the learned potential PET-MAD choosing the steps, 8 runs (109 to 129 atoms): 42 to 182 s each on 16 vCPUs (AMD EPYC).", "r²SCAN+rVV10 single point, with a search for lower electronic states, 3 runs (109 to 129 atoms): 48 to 123 s each on 16 vCPUs (AMD EPYC).", "r²SCAN+rVV10 relaxation of a molecule in the DFT code, with the learned potential PET-MAD choosing the steps (20 atoms): 29 s on 8 vCPUs (AMD EPYC).", "r²SCAN+rVV10 single point of a molecule in the DFT code, with a search for lower electronic states (20 atoms): 52 s on 8 vCPUs (AMD EPYC).", "r²SCAN+rVV10 force constants by finite differences in the DFT code, 4 runs (109 to 129 atoms): 55 to 516 s each on 16 vCPUs (AMD EPYC).", "r²SCAN+rVV10 force constants by finite differences in the DFT code (20 atoms): 625 s on 8 vCPUs (AMD EPYC).", "rev-vdW-DF2 single point, with a search for lower electronic states, 2 runs (109 to 129 atoms): 34 to 59 s each on 16 vCPUs (AMD EPYC).", "optB88-vdW single point, with a search for lower electronic states, 2 runs (109 to 129 atoms): 40 to 43 s each on 16 vCPUs (AMD EPYC).", "HSE06-D3(BJ) single point, with a search for lower electronic states (109 atoms): 16 s on one H200.", "ωB97M-V single point, with a search for lower electronic states (109 atoms): 32 s on one H200.", "rev-vdW-DF2 single point of a molecule in the DFT code, with a search for lower electronic states (20 atoms): 24 s on 8 vCPUs (AMD EPYC).", "optB88-vdW single point of a molecule in the DFT code, with a search for lower electronic states (20 atoms): 27 s on 8 vCPUs (AMD EPYC).", "HSE06-D3(BJ) single point of a molecule in the DFT code, with a search for lower electronic states (20 atoms): 11 s on one H100.", "ωB97M-V single point of a molecule in the DFT code, with a search for lower electronic states (20 atoms): 16 s on one H100.", "HSE06-D3(BJ) single point, with a search for lower electronic states (129 atoms): 16 s on one H100.", "ωB97M-V single point, with a search for lower electronic states (129 atoms): 33 s on one H100."]}